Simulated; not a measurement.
{"formula": "CaIrGeSi2", "space_group": "I4mm", "property": "electric field gradients and quadrupole couplings", "method": {"name": "r²SCAN", "program": "dft", "known_error": "These runs use's own PAW data, which differ from the ground state's."}, "notes": ["The gradients are for atoms at rest. Vzz is the tensor's principal value of largest size. A coupling is the size of eQVzz/h, for the isotope's tabulated quadrupole moment Q (Stone, IAEA, INDC(NDS)-0833, 2021).", "Spin–orbit coupling is left out, which can move the gradients at and beside Ir. In our tests it moved some heavy elements' by next to nothing, and Bi's in Bi₂Se₃ by over half."], "caution": "Some of these results are doubtful; see the notes after them.", "structure": {"cell": {"a": 4.221, "c": 10.082}, "sites": [["Ca", "2a", 0, 0, 0], ["Ir", "2a", 0, 0, 0.3452], ["Ge", "2a", 0, 0, 0.5864], ["Si", "4b", 0, 0.5, 0.2415]], "relaxed_in": "r²SCAN", "starting_structure": "a calculated one from the Open Quantum Materials Database"}, "values": {"sites": {"Ca": {"Vzz_1e21_V_per_m2": 0.72, "asymmetry": 0.0, "isotope": "43Ca", "quadrupole_coupling_size_MHz": 0.709, "highest_NQR_line_MHz": 0.152}, "Ir": {"Vzz_1e21_V_per_m2": -4.91, "asymmetry": 0.0, "Vzz_axis": "along c (towards a neighbouring Ge)", "isotope": "191Ir", "quadrupole_coupling_size_MHz": 96.9, "highest_NQR_line_MHz": 48.5}, "Ge": {"Vzz_1e21_V_per_m2": -9.75, "asymmetry": 0.0, "isotope": "73Ge", "quadrupole_coupling_size_MHz": 46.2, "highest_NQR_line_MHz": 7.7}, "Si": {"Vzz_1e21_V_per_m2": 6.87, "asymmetry": 0.13}}}, "ground_state": {"method": "r²SCAN", "program": "dft", "energy_above_hull_meV_per_atom": 68, "magnetic_order": "none"}, "notes_on_the_results": {"notes": ["By Löwdin's projections in the DFT code, Ir's d orbitals hold 8.16 electrons, and dxy + dx²−y² − (dxz + dyz)/2 − dz² is −0.04, with z along the axis of Vzz. These counts move charge from anions to cations, so they compare only between sites with like neighbours, and to about 0.03 electron. A positive imbalance makes Vzz more positive, but uneven p orbitals, which aren't counted, often outweigh it.", "The gradient at Ir is less sure than the known error says.", "At Ca, Ge and Si, a coarser mesh of k-points may change the gradient by up to a quarter, or by 0.04 × 10²¹ V/m² where it is small."]}, "run_times": {"this_property": ["r²SCAN single point with electric field gradients (5 atoms, 4,608 k-points): 2.0 min on 4 vCPUs (Intel Xeon).", "r²SCAN single point with electric field gradients on a coarser k-mesh as a check (5 atoms, 2,025 k-points): 62 s on 4 vCPUs (Intel Xeon).", "r²SCAN single point (5 atoms, 972 k-points): 16 s on 4 vCPUs (AMD EPYC).", "Together these used 13 vCPU-minutes."]}}